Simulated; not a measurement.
{"molecule": "GaH2(NH3)", "what": "The cross section and rate for the ionisation of amminedihydridogallium by electrons, with its polarisability, in the gas", "formula": "H5GaN", "ligands": {"NH3": "ammine"}, "about": "Each species is calculated as one molecule in vacuum, in its lowest form found. Molecules are chosen to fill series, and some have never been made.", "series": ["The ions of MH2(NH3), in the gas", "The ions of Ga(NH3)X2, in the gas", "The ions of GaH2L (L neutral), in the gas", "The ions of GaHₙ(NH3), in the gas"], "method": {"structure": "The lowest form found of the neutral, a doublet, from starts that the learned potential OrbMol-v2 proposed. It was relaxed in ωB97X-D3(BJ), in PySCF.", "cross_section": "The binary-encounter-Bethe (BEB) model of Kim and Rudd (Phys. Rev. A 50, 3954), a formula with no fitted constant, on the binding and kinetic energies of Hartree–Fock orbitals from PySCF 2.15.1. Those are in def2-TZVP. The level with the largest share (99%) of the orbital that ωB97X-D3(BJ)'s ion lacks is moved to ωB97M-V's vertical ionisation energy, as is any that lies above that, and the others keep Hartree–Fock's energies, which are often too deep. The rates depend strongly on those levels, so they're rougher than the peak. It's the total over all the ions that a collision gives, but leaves out excitation followed by autoionisation. Orbitals of like energies are listed together. Atoms beyond Ne have that basis uncontracted, and SBKJC core potentials, after Huo and Kim (Chem. Phys. Lett. 319, 576). Ionisation from those cores is left out.", "on_G₀W₀'s_levels": "The same sum, on ωB97X-D3(BJ)'s orbitals in that basis, with their binding energies from PySCF's G₀W₀ (density-fitted, by analytic continuation), and with no level moved. Each estimates a band of the photoelectron spectrum, without spin–orbit coupling, though beyond about 20 eV a real band often breaks up into satellites. Levels that DFT puts deeper than 40 eV only keep DFT's energies, and are marked so. A level's make-up is Löwdin's, in the free atoms' orbitals. Each spin has levels of its own, which only roughly stand for the ion's multiplets.", "dipole_and_polarisability": "ωB97M-V without its VV10 term, in PySCF, with all electrons in x2c-TZVPPall and diffuse functions. The polarisability is the electronic part alone, from the dipole in small static fields."}, "checks_against_measurements": ["On 13 measured peak cross sections of main-group molecules (etchants, CO2 and halides of Si, Ga, Ge and Sn), BEB on Hartree–Fock's levels is off by a mean of 1.54 Å² (20.6%), and it misses the limits that were set beforehand (20% in values, 50% in their differences, and 85% of those with the right sign). Its mean signed error is -9.8%, and its largest is 3.71 Å². Its differences between related molecules are 38% off, and 10 of the 11 that are clearly not zero have the right sign. On those 13, BEB on G₀W₀'s levels is off by 22.7%, and misses the limits too. On 7 more (alcohols, oxides of nitrogen and C2H2), which are too few to judge, the two are off by 12.5% and 20.6%, or 16.1% and 19.5% with a rough value for SiMe4.", "The rates, and the cross sections away from the peak, aren't checked.", "On 240 measured photoelectron bands up to 20 eV, of 50 small closed-shell molecules with no metal (matched in order), G₀W₀ is off by a mean of 0.24 eV (1.6%) and at most 1.0 eV, which passes the limit of 3% that was set beforehand. On 58 measured first bands of closed shells, many with heavy atoms, G₀W₀ is off by a mean of 0.15 eV (1.3%) and at most 0.5 eV, which passes the limit of 3% that was set beforehand. Radicals' aren't checked.", "On 16 measured polarisabilities (of hydrides, halides, three metallocenes and OsO4), ωB97M-V is off by a mean of 0.31 Å³ (3.6%), which passes the limit of 6% that was set beforehand, as do its trends. It had no case like this one, so this counts as unchecked."], "vertical_ionisation_energy_eV": {"ωB97M-V": 6.55, "PBE0-D3(BJ)": 6.61, "r²SCAN-D4": 6.73, "B2GP-PLYP-D3(BJ)": 6.55, "CCSD(T)": 6.57}, "Hartree–Fock_orbitals_[binding_eV,kinetic_eV,electrons]": [[6.8, 17.1, 1, "moved to the ionisation energy"], [10.3, 20.2, 1], [10.8, 20.0, 1], [12.4, 31.2, 1], [13.0, 34.7, 1], [16.0, 30.9, 1], [16.7, 26.5, 1], [19.3, 36.5, 4], [30.6, 350.3, 10], [33.3, 55.0, 2], [121.9, 166.8, 6], [177.8, 88.6, 2], [425.1, 601.8, 2]], "BEB_cross_section_Å²": {"8 eV": 0.39, "10 eV": 0.882, "12 eV": 1.48, "15 eV": 2.49, "20 eV": 3.92, "30 eV": 5.88, "50 eV": 7.3, "70 eV": 7.47, "100 eV": 7.13, "200 eV": 5.65, "500 eV": 3.45, "1000 eV": 2.17}, "its_peak": {"eV": 66, "Å²": 7.48}, "BEB_rate_coefficient_for_Maxwellian_electrons_m³_per_s": {"kT = 2 eV": {"value": 1e-15, "with_the_methods'_highest_and_lowest_ionisation_energies": [9.1e-16, 1e-15]}, "kT = 3 eV": {"value": 4.5e-15, "with_the_methods'_highest_and_lowest_ionisation_energies": [4.2e-15, 4.5e-15]}, "kT = 5 eV": {"value": 1.8e-14, "with_the_methods'_highest_and_lowest_ionisation_energies": [1.7e-14, 1.8e-14]}, "kT = 10 eV": {"value": 6.8e-14, "with_the_methods'_highest_and_lowest_ionisation_energies": [6.6e-14, 6.8e-14]}}, "on_G₀W₀'s_levels": {"G₀W₀_levels_[binding_eV,kinetic_eV,electrons,make-up]": [[6.6, 18.7, 1, "67% Ga 4p"], [9.9, 22.2, 1, "62% H 1s, 35% Ga 4p"], [10.4, 22.4, 1, "63% H 1s, 33% Ga 4p"], [11.7, 38.0, 1, "38% N 2p, 31% H 1s"], [12.1, 40.2, 1, "45% N 2p, 27% H 1s"], [14.9, 28.3, 1, "45% N 2p, 32% Ga 4s"], [15.3, 25.5, 1, "39% Ga 4s, 38% N 2p"], [18.4, 37.7, 4, "66% N 2p, 31% H 1s"], [25.0, 352.5, 10, "99% Ga 3d"], [29.5, 51.1, 2, "60% N 2s, 34% H 1s"], [103.9, 165.7, 6, "100% Ga 3p", "DFT's"], [154.8, 87.9, 2, "99% Ga 3s", "DFT's"], [393.8, 601.4, 2, "100% N 1s", "DFT's"]], "BEB_cross_section_Å²": {"8 eV": 0.35, "10 eV": 0.821, "12 eV": 1.49, "15 eV": 2.55, "20 eV": 4.13, "30 eV": 6.24, "50 eV": 7.82, "70 eV": 8.03, "100 eV": 7.69, "200 eV": 6.15, "500 eV": 3.79, "1000 eV": 2.39}, "its_peak": {"eV": 66, "Å²": 8.04}, "BEB_rate_coefficient_for_Maxwellian_electrons_m³_per_s": {"kT = 2 eV": 9.9e-16, "kT = 3 eV": 4.5e-15, "kT = 5 eV": 1.9e-14, "kT = 10 eV": 7.1e-14}, "agreement": "Its first level, at 6.61 eV, is 1% above ωB97M-V's vertical ionisation energy. Its peak is 7% above that on Hartree–Fock's levels, and its rate at kT = 3 eV is within 1% of theirs."}, "in_ωB97M-V": {"dipole_moment_D": 4.82, "mean_polarisability_Å³": 8.62}, "atoms_in_ωB97X-D3(BJ)_Å": "Ga 0.000 0.000 0.000; H -0.985 0.444 -1.171; H 0.502 1.092 1.045; N 1.823 -0.043 -1.210; H 2.625 -0.312 -0.651; H 1.996 0.882 -1.591; H 1.734 -0.694 -1.981", "run_times": ["ωB97X-D3(BJ) relaxations of a neutral species, with its vibrations, and its single points in four functionals and with spin–orbit coupling, and its ions at that structure, its Hartree–Fock orbitals and its dipole in small fields, in PySCF (7 atoms): 269 s on 4 vCPUs (Intel Xeon).", "ωB97X-D3(BJ) single points of a neutral and its cation, with the neutral's Hartree–Fock orbitals and G0W0 levels, in PySCF (7 atoms): 33 s on 4 vCPUs (AMD EPYC)."]}